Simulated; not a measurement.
{"formula": "TaNbO5", "space_group": "Pnma", "property": "electronic permittivity and Born charges", "method": {"name": "HSE06 perturbation theory, with the ions held, on the structure from r²SCAN", "program": "dft", "known_error": "In our tests of HSE06 on 19 crystals without moments, the electronic permittivity was typically 2% from the measured one, and at worst 35% too low."}, "notes": ["Those differ slightly, which adds to the error of any difference between the runs, and can by itself fail a check.", "The indices and the reflectance, at normal incidence, hold well below the gap and above the vibrations, and the polarisability is by Clausius and Mossotti's relation. A single permittivity is a mean over directions, and the single index and the reflectance follow from the mean electronic permittivity. The principal indices are listed lowest first, and the birefringence is their spread.", "Tensors have x along a and y in the plane of a and b, and a Born tensor is that of the atom at its site's listed position, with a row for each direction of the field. An element's sites are numbered in the structure's order.", "The structure's stability wasn't tested in HSE06.", "The values leave out spin–orbit coupling.", "The remaining notes are on the crystal's structure and ground state.", "Another structure of this formula, one from our own calculations in space group P-1, lies 87 meV per atom below the crystal.", "The gap in r²SCAN is typically 20 to 30% too narrow, by our tests."], "caution": "Some of these results are doubtful; see the notes after them.", "values": {"electronic_permittivity": 3.74, "refractive_index": 1.93, "principal_refractive_indices": [1.922, 1.924, 1.958], "birefringence": 0.036, "reflectance_below_the_gap": 0.101, "electronic_polarisability_Å3_per_formula_unit": 14.3, "electronic_permittivity_tensor": [[3.69, 0, 0], [0, 3.83, 0], [0, 0, 3.7]], "born_charges_e": [{"site": "Ta", "mean": 5.25, "tensor": [[5.63, 0, -0.09], [0, 4.89, 0], [0.43, 0, 5.22]]}, {"site": "Nb", "mean": 8.78, "tensor": [[8.15, 0, 0.07], [0, 9.6, 0], [-0.02, 0, 8.57]]}, {"site": "O1", "mean": -3.42, "tensor": [[-1.92, 1.74, -1.26], [1.79, -5.17, 2.83], [-1.26, 2.77, -3.17]]}, {"site": "O2", "mean": -2.62, "tensor": [[-3.11, 0, 2.38], [0, -0.93, 0], [2.59, 0, -3.82]]}, {"site": "O3", "mean": -2.84, "tensor": [[-6.05, 0, -1.76], [0, -0.92, 0], [-1.75, 0, -1.55]]}, {"site": "O4", "mean": -2.58, "tensor": [[-1.36, 1.02, -0.77], [1.14, -3.74, 2.18], [-0.89, 2.16, -2.63]]}]}, "structure": {"cell": {"a": 12.286, "b": 5.707, "c": 7.137}, "sites": [["Ta", "4c", 0.1552, 0.25, 0.4679], ["Nb", "4c", 0.4448, 0.25, 0.6501], ["O", "4a", 0, 0, 0], ["O", "4c", 0.0772, 0.25, 0.6899], ["O", "4c", 0.3037, 0.25, 0.5183], ["O", "8d", 0.1198, 0.511, 0.3323]], "relaxed_in": "r²SCAN", "starting_structure": "a calculated one from the Materials Project"}, "ground_state": {"method": "r²SCAN", "program": "dft", "energy_above_hull_meV_per_atom": 89, "magnetic_order": "none"}, "notes_on_the_results": {"notes": ["The field's k-mesh was a little too coarse. So HSE06's response is corrected by two thirds of the change that r²SCAN shows from that mesh to a converged one, since HSE06's electronic permittivity changed by about that share in our tests. Uncorrected, the mean electronic permittivity is 3.73."]}, "run_times": {"this_property": ["HSE06 single point (28 atoms, 12 k-points): 35 s on 16 vCPUs (AMD EPYC).", "HSE06 DFPT permittivity and Born charges with their ground state (28 atoms, 12 k-points): 15 min on 32 vCPUs (AMD EPYC).", "r²SCAN DFPT permittivity and Born charges with their ground state (28 atoms, 12 k-points): 2.4 min on 16 vCPUs (AMD EPYC).", "r²SCAN DFPT permittivity and Born charges with their ground state (28 atoms, 36 k-points, further k-points of its own for the field's response): 4 s on one H100 GPU.", "Together these used 8.8 vCPU-hours and 4 s of an H100."]}}